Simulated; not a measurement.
{"formula": "CsK3Cd2Sn2", "space_group": "Pm", "property": "spin–orbit splittings at the band edges", "method": {"name": "r²SCAN with spin–orbit coupling", "program": "our DFT code", "known_error": "In our tests on 11 semiconductors with no atom heavier than tellurium, r²SCAN's split-off energies were typically 5% under the measured ones (in Carrier and Wei, arXiv:cond-mat/0403409), while its gaps are usually too narrow, and its spin splittings have had only one test against measurement (Sakano et al., arXiv:1205.3005)."}, "notes": ["The bands, and so the gap, were made self-consistent with spin–orbit coupling, with no atom moved.", "Coordinates of k are in the reciprocal axes of the conventional cell."], "caution": "The crystal's structure or ground state is in some doubt; see the notes after the results.", "values": {"r²SCAN_gap_without_the_coupling_eV": 0.3, "r²SCAN_gap_with_the_coupling_eV": 0.3, "valence_top_at": "zone-boundary point k = (0.5, 0, −0.5)", "conduction_bottom_at": "near k = (0.06, 0, 0.04)", "valence_spin_splitting_meV": 0, "valence_spin_splitting_coefficient_α_eV_Å": "under 0.05", "conduction_spin_splitting_meV": 15}, "structure": {"cell": {"a": 6.906, "b": 6.578, "c": 7.342, "beta": 104.96}, "sites": [["Cs", "1a", 0, 0, 0], ["K", "1a", 0.347, 0, 0.6666], ["K", "1b", 0.0801, 0.5, 0.3652], ["K", "1b", 0.7288, 0.5, 0.6954], ["Cd", "2c", 0.5458, 0.2509, 0.1824], ["Sn", "1a", 0.7816, 0, 0.4554], ["Sn", "1b", 0.2961, 0.5, 0.9179]], "relaxed_in": "r²SCAN", "starting_structure": "a calculated one from the Open Quantum Materials Database"}, "ground_state": {"method": "r²SCAN", "program": "our DFT code", "energy_above_hull_meV_per_atom": 12, "magnetic_order": "none"}, "repeats": [{"of": "a study of the band edges with spin–orbit coupling", "report": ["VASP calculated the crystal again in r²SCAN with spin–orbit coupling, self-consistently and with no atom moved. VASP's levels were taken at the k-points of our DFT code's edges. The bands without the coupling are our DFT code's, and so is the finding of which levels have opposed spins.", "Band gap with the coupling: 0.30 eV, indirect, from the zone-boundary point k = (0.5, 0, −0.5) to a point near k = (0.06, 0, 0.04). Here k is in the reciprocal axes of the conventional cell.", "Without the coupling, neither edge is a threefold level that lies clear of the other bands, so no split-off energy is given.", "Spins at the valence edge: the band's two branches lie within 1 meV of each other. Near the zone-boundary point k = (0.5, 0, −0.5) they have no splitting that is linear in k, or one with a coefficient under 0.05 eV Å. The fit gives about 0.039, which is too small for this tool to resolve.", "Spins at the conduction edge: the band's two branches lie 14 meV apart. The edge lies 0.077 Å⁻¹ from Γ, where time reversal makes them meet, and 8.1 meV lower than the band there. Near Γ they part by 2αk, with α of 0.25 eV Å along [0 1 0], 0.10 roughly along [2 0 3], and next to nothing at right angles to both. But the edge lies in a direction in which they part far less, so it has been moved by something else, and no linear coefficient describes it."]}], "notes_on_the_results": {"notes": ["Without the coupling, neither edge is a threefold level that lies clear of the other bands, so no split-off energy is given.", "Spins at the valence edge: the band's two branches lie within 1 meV of each other. Near the zone-boundary point k = (0.5, 0, −0.5) they have no splitting that is linear in k, or one with a coefficient under 0.05 eV Å. The fit gives about 0.039, which is too small to be resolved here.", "Spins at the conduction edge: the band's two branches lie 15 meV apart. The edge lies 0.077 Å⁻¹ from Γ, where time reversal makes them meet, and 7.8 meV lower than the band there. Near Γ they part by 2αk, with α of 0.26 eV Å along [0 1 0], 0.12 roughly along [2 0 3], and next to nothing at right angles to both. But the edge lies in a direction in which they part far less, so it has been moved by something else, and no linear coefficient describes it.", "The remaining notes are on the crystal's structure and ground state.", "In r²SCAN, a gap as narrow as this crystal's is often half the real one, or less."]}, "run_times": {"this_property": ["Our DFT code, r²SCAN+SOC single point with band energies (8 atoms, 40 k-points, with a search for the band edges over many further k-points): 70 s on 16 vCPUs (Intel Xeon)."]}}